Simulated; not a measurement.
{"formula": "ZnBeSe2", "space_group": "P-4m2", "property": "refractive index and optical absorption", "method": {"name": "r²SCAN by independent particles, moved to HSE06's gap, without excitons, local fields, phonons or spin–orbit coupling", "program": "dft", "known_error": "In our tests on 54 crystals with direct gaps over 1.2 eV, it missed the refractive index measured below the gap by 3% on average, while Abbe numbers were about a quarter too high, and absorption near the edge was often only half the measured."}, "notes": ["The onsets share the error of HSE06's gap. In our tests on 150 semiconductors to which it gave 1 to 4 eV, HSE06 missed the measured gap by 0.3 eV on average, and was up to about 1 eV too narrow in ionic ones.", "The remaining notes are on the crystal's structure and ground state.", "The gap in r²SCAN is typically 20 to 30% too narrow, by our tests."], "caution": "Some of these results are doubtful; see the notes after them.", "values": {"refractive_index_at_long_wavelengths": 2.41, "electronic_permittivity": 5.79, "refractive_index_at_589_nm": 2.51, "refractive_index_at_589_nm_by_polarisation": {"across c": 2.5, "along c": 2.53}, "birefringence_at_long_wavelengths": 0.025, "birefringence_at_589_nm": 0.026, "abbe_number": 18, "onset_of_direct_absorption_at_1_per_μm_eV": 3.54, "onset_above_band_gap_eV": 0.04, "onset_of_direct_absorption_at_10_per_μm_eV": 4.46, "direct_absorption_at_589_nm_per_μm": 0, "efficiency_of_an_ideal_solar_cell_0.5_μm_thick_by_direct_absorption_percent": 1.0}, "structure": {"cell": {"a": 3.812, "c": 5.469}, "sites": [["Zn", "1a", 0, 0, 0], ["Be", "1c", 0.5, 0.5, 0.5], ["Se", "2g", 0, 0.5, 0.275]], "relaxed_in": "r²SCAN", "starting_structure": "a calculated one from the Open Quantum Materials Database"}, "ground_state": {"method": "r²SCAN", "program": "dft", "energy_above_hull_meV_per_atom": 27, "magnetic_order": "none"}, "notes_on_the_results": {"notes": ["Every transition is moved up by 0.49 eV, which makes the least direct gap 3.51 eV, as in HSE06. That is also its band gap.", "The transition across r²SCAN's least direct gap, at Γ, is allowed: its Kane energy 2|p|²/m is 9.57 eV, as a mean over polarisations (14 across c and 0.00 along c). That is summed over the 2 transitions within about 0.03 eV of the lowest.", "Some polarisation reaches 1 per μm at 3.53 eV, and at 3.81 eV all of them do, a spread of 0.28 eV. By axis, it is first reached at 3.53 eV across c and 3.81 eV along c.", "Up to 11 eV, the mean ε₂, smoothed, has peaks of 16 at 6.7 eV and 11 at 7.8 eV.", "Spin–orbit coupling, which is left out, narrows the least direct gap by 0.15 eV, and may move the onsets by as much."]}, "run_times": {"this_property": ["HSE06 single point (4 atoms, 64 k-points): 6 s on 16 vCPUs (AMD EPYC).", "r²SCAN single point with independent-particle optics, 2 runs (4 atoms, 192 k-points): 6 s (1 k-point for the optics, 9 empty bands) and 37 s (17 empty bands) on 4 vCPUs (AMD EPYC).", "Together these used 4.5 vCPU-minutes."]}}